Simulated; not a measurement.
{"formula": "YPd4Au2", "space_group": "I4/mmm", "property": "Mössbauer parameters", "of": {"nucleus": "197Au"}, "method": {"name": "r²SCAN", "program": "dft", "known_error": "Those of linear gold(I) were 11 to 38% too small, and those of square-planar gold(III) up to 1.9 mm/s off, most of all where the measured one is near zero."}, "notes": ["Spin–orbit coupling is left out, which can move the gradients at and beside Au. In our tests it moved some heavy elements' by next to nothing, and Bi's in Bi₂Se₃ by over half."], "values": {"sites": {"Au": {"isomer_shift_mm_per_s": null, "quadrupole_splitting_mm_per_s": -0.78, "Vzz_1e21_V_per_m2": -7.37, "asymmetry": 0, "Vzz_axis": "along c (towards a neighbouring Au)"}}}, "structure": {"cell": {"a": 6.746, "c": 5.43}, "sites": [["Y", "2a", 0, 0, 0], ["Pd", "8h", 0.2985, 0.2985, 0], ["Au", "4d", 0, 0.5, 0.25]], "relaxed_in": "r²SCAN", "starting_structure": "a calculated one from the Alexandria database"}, "ground_state": {"method": "r²SCAN", "program": "dft", "energy_above_hull_meV_per_atom": 72, "magnetic_order": "none"}, "notes_on_the_results": {"notes": ["The parameters are for atoms at rest. Velocities are for the γ ray of 77.3 keV. The splitting has the sign of eQVzz, for the ground level's tabulated quadrupole moment Q of +547 mb (Stone, IAEA, INDC(NDS)-0833, 2021).", "At Au the isomer shift comes out as +1.56 mm/s.", "By Löwdin's projections in the DFT code, Au's d orbitals hold 9.68 electrons, and dxy + dx²−y² − (dxz + dyz)/2 − dz² is +0.01, with z along the axis of Vzz. These counts move charge from anions to cations, so they compare only between sites with like neighbours, and to about 0.03 electron. A positive imbalance makes Vzz more positive, but uneven p orbitals, which aren't counted, often outweigh it.", "The isomer shift is against a source in Pt, from the density at the nucleus by a straight line that is fitted to the measured shifts of 12 sites. It misses those by nearly a fifth of their range, so the shift isn't given as a value."]}, "run_times": {"this_property": ["r²SCAN single point with electric field gradients (7 atoms, 15×15×15 k-mesh): 98 s on 4 vCPUs (Intel Xeon).", "r²SCAN single point with electric field gradients on a coarser k-mesh as a check (7 atoms, 1,536 k-points): 36 s on 4 vCPUs (Intel Xeon).", "r²SCAN single point (7 atoms, 9×9×9 k-mesh): 10 s on 4 vCPUs (AMD EPYC).", "Together these used 9.6 vCPU-minutes."]}}